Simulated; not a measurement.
{"formula": "MgGaBO4", "space_group": "Cmcm", "property": "spin–orbit splittings at the band edges", "method": {"name": "r²SCAN with spin–orbit coupling", "program": "dft", "known_error": "In our tests on 11 semiconductors with no atom heavier than tellurium, r²SCAN's split-off energies were typically 5% under the measured ones (in Carrier and Wei, arXiv:cond-mat/0403409), while its gaps are usually too narrow, and its spin splittings have had only one test against measurement (Sakano et al., arXiv:1205.3005)."}, "notes": ["The bands, and so the gap, were made self-consistent with spin–orbit coupling, with no atom moved.", "The crystal has an inversion, which with time reversal keeps every level twofold, so no band's spins are split.", "Coordinates of k are in the reciprocal axes of the conventional cell.", "The remaining notes are on the crystal's structure and ground state.", "The gap in r²SCAN is typically 20 to 30% too narrow, by our tests."], "caution": "The crystal's structure or ground state is in some doubt; see the notes after the results.", "structure": {"cell": {"a": 5.386, "b": 8.219, "c": 5.667}, "sites": [["Mg", "4a", 0, 0, 0], ["Ga", "4c", 0, 0.3483, 0.25], ["B", "4c", 0, 0.6474, 0.25], ["O", "8f", 0, 0.2493, 0.5413], ["O", "8g", 0.2208, 0.5286, 0.25]], "relaxed_in": "r²SCAN", "starting_structure": "a calculated one from the Alexandria database"}, "values": {"r²SCAN_gap_without_the_coupling_eV": 3.67, "r²SCAN_gap_with_the_coupling_eV": 3.67, "valence_top_at": "zone-boundary point k = (0, 1, 0)", "conduction_bottom_at": "Γ", "valence_spin_splitting_meV": 0, "valence_spin_splitting_coefficient_α_eV_Å": 0, "conduction_spin_splitting_meV": 0, "conduction_spin_splitting_coefficient_α_eV_Å": 0}, "ground_state": {"method": "r²SCAN", "program": "dft", "energy_above_hull_meV_per_atom": 98, "magnetic_order": "none"}, "notes_on_the_results": {"notes": ["Without the coupling, neither edge is a threefold level that lies clear of the other bands, so no split-off energy is given.", "The remaining notes are on the crystal's structure and ground state.", "The crystal lies 98 meV per atom above another structure of this formula, one from the Materials Project in space group Pnma."]}, "run_times": {"this_property": ["r²SCAN+SOC single point with band energies (14 atoms, 72 k-points, with a search for the band edges over many further k-points): 6 s on 16 vCPUs (AMD EPYC)."]}}